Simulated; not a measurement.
{"formula": "Zr2Ti3In3", "space_group": "Immm", "property": "a calculation that gave no result", "of": {"calculation": "magnetocrystalline anisotropy", "settings": {"functional": "r2SCAN", "self-consistent": false}}, "method": {"name": "magnetocrystalline anisotropy, for the crystal as relaxed in r²SCAN", "program": "dft"}, "notes": ["The remaining notes are on the crystal's structure and ground state.", "r²SCAN can give a metal moments that are too large, or that the real one lacks, and can choose the wrong order."], "structure": {"cell": {"a": 4.204, "b": 4.371, "c": 17.735}, "sites": [["Zr", "4i", 0, 0, 0.2437], ["Ti", "2a", 0, 0, 0], ["Ti", "4j", 0.5, 0, 0.1163], ["In", "2c", 0.5, 0.5, 0], ["In", "4j", 0.5, 0, 0.3761]], "relaxed_in": "r²SCAN", "starting_structure": "a calculated one from the Alexandria database"}, "ground_state": {"method": "r²SCAN", "program": "dft", "energy_above_hull_meV_per_atom": 52, "magnetic_order": "antiferromagnetic"}, "notes_on_the_results": {"notes": ["The anisotropy is not settled, since the spins' response to spin–orbit coupling could not be solved."]}, "run_times": {"this_calculation": ["r²SCAN single point with force-theorem magnetic anisotropy, stopped by an error (16 atoms, 135 k-points, spin-polarised): 88 s on 16 vCPUs (Intel Xeon)."]}}